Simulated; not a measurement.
{"formula": "RbTlGeS3", "space_group": "C2/m", "property": "orbital make-up of the electronic states", "method": {"name": "r²SCAN+rVV10, with Löwdin's projections of the states", "program": "our DFT code", "known_error": "In our tests on 61 crystals, our DFT code and VASP agreed within 0.05 eV on a centre and 1 point on a share nine times in ten, but another choice of orbitals often changes a share by 10 to 60% of itself, and typically moves a centre by 0.1 eV, or by 0.3 for an early metal's d and 0.7 for a metal's p."}, "notes": ["Our DFT code projects the states on free atoms' orbitals, made orthogonal by Löwdin's method, and our own script averages over energy, so counts and shares are approximate.", "A shell's centre is the mean energy of the middle 80% of its filled states, over all its element's atoms, and its marks are the means around their 10% and 90% points. Its count includes its share of the bonds, so a formally empty shell has one too.", "Energies are from the valence-band top, and states are counted down to −17 eV. A shell may have gaps between its marks, so its centre is a mean and needn't be a level. Weight in a distant band can pull a mark far out, and the centre too.", "The shares of the highest filled and the lowest empty state are means over any states that are degenerate with them. Those within 0.3 eV can differ, since a flatter band nearby can outweigh that state.", "The rest of the states lies in shells that aren't named, such as most elements' outer s, or in no orbital, as between the atoms. Most metals' empty p shells aren't projected on, so their neighbours' counts and shares take in part of that weight.", "These states are calculated without spin–orbit coupling, which would split Rb 4p and Tl 6p.", "The remaining notes are on the crystal's structure and ground state.", "The gap in r²SCAN+rVV10 is typically 20 to 30% too narrow, by our tests."], "values": {"filled_shells": {"Rb 4p": {"electrons_per_atom": 6.0, "centre_eV": -10.27, "lower_mark_eV": -10.4, "upper_mark_eV": -10.1}, "Tl 6s": {"electrons_per_atom": 1.9, "centre_eV": -3.83, "lower_mark_eV": -5.4, "upper_mark_eV": -0.4}, "Tl 6p": {"electrons_per_atom": 0.9, "centre_eV": null, "lower_mark_eV": null, "upper_mark_eV": -0.7}, "Ge 4s": {"electrons_per_atom": 1.2, "centre_eV": -9.87, "lower_mark_eV": -14.6, "upper_mark_eV": -6.2}, "Ge 4p": {"electrons_per_atom": 2.2, "centre_eV": null, "lower_mark_eV": null, "upper_mark_eV": -2.6}, "S 3p": {"electrons_per_atom": 4.7, "centre_eV": -2.02, "lower_mark_eV": -5.3, "upper_mark_eV": -0.6}}, "shares_within_0.3_eV_of_the_valence_band_top_percent": {"S 3p": 68, "Tl 6s": 23, "Tl 6p": 4, "Ge 4p": 1, "the rest": 3}, "shares_within_0.3_eV_of_the_conduction_band_bottom_percent": {"S 3p": 37, "Ge 4s": 25, "Tl 6p": 20, "Ge 4p": 6, "Tl 6s": 1, "the rest": 11}, "shares_of_the_highest_filled_state_percent": {"S 3p": 68, "Tl 6s": 25, "Tl 6p": 4, "Ge 4s": 1, "the rest": 2}, "shares_of_the_lowest_empty_state_percent": {"S 3p": 35, "Ge 4s": 25, "Tl 6p": 22, "Ge 4p": 6, "Tl 6s": 1, "the rest": 11}}, "structure": {"cell": {"a": 12.911, "b": 6.745, "c": 9.462, "beta": 124.55}, "sites": [["Rb", "4i", 0.2035, 0, 0.8263], ["Tl", "4i", 0.4013, 0, 0.6125], ["Ge", "4i", 0.117, 0, 0.1887], ["S", "4g", 0, 0.248, 0], ["S", "4i", 0.1109, 0, 0.4126], ["S", "4i", 0.3055, 0, 0.2444]], "relaxed_in": "r²SCAN+rVV10", "starting_structure": "a calculated one from the Open Quantum Materials Database"}, "ground_state": {"method": "r²SCAN+rVV10", "program": "our DFT code", "energy_above_hull_meV_per_atom": 0, "magnetic_order": "none"}, "notes_on_the_results": {"notes": ["Part of Tl 6p lies far down, among the s bands, which pull its lower mark down to −12.7 eV, and can pull its centre too, which comes out at −3.71 eV, so neither is given as a value.", "Part of Ge 4p lies far down, among the s bands, which pull its lower mark down to −12.6 eV, and can pull its centre too, which comes out at −6.26 eV, so neither is given as a value.", "The highest energy at which Rb 4p holds most of the states is −10.05 eV, and the next band begins 2.40 eV above that.", "The remaining notes are on the crystal's structure and ground state.", "The crystal's relaxation began in space group P-1 with 12 atoms in the primitive cell, and ended within 0.03 Å of the higher symmetry of space group C2/m."]}, "run_times": {"this_property": ["Our DFT code, r²SCAN+rVV10 single point with density of states (12 atoms, 80 k-points, 630-point k-mesh for the density of states): 82 s on 16 vCPUs (Intel Xeon)."]}}